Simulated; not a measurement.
{"formula": "Nb7Ru", "space_group": "I4/mmm", "property": "electron–phonon coupling and superconductivity", "method": {"name": "Harmonic phonons and their coupling to the electrons by linear response in r²SCAN, without spin–orbit coupling, and then the isotropic Eliashberg equations, with an assumed μ* of 0.13, the conventional value (arXiv:cond-mat/9604124), which we take at the phonons' root mean square energy", "program": "dft", "known_error": "In our tests on 39 superconductors it gave 0.3 to 5.5 times the measured transition temperature, and typically 1.3 times, on 20 its λ was typically 1.5 times the value inferred from experiment, and a few metals that hardly superconduct, or don't, got transitions of up to 12 K."}, "notes": ["The mesh of phonons stands for a supercell 13 Å wide. The electrons' smearing of 0.4 eV, with which the phonons were calculated, can hide a weak charge-density wave. For the sums over the Fermi surface, the phonons and their coupling were interpolated onto a much denser mesh.", "Our own script gets the gap at 0 K, which is Δ and not 2Δ, from the isotropic transition by Mitrović's fit, the coherence length from that gap, and the penetration depth from λ and the plasma energy, as means over directions for a crystal without defects."], "values": {"electron_phonon_coupling_lambda": 0.5, "lambda_by_the_element_that_moves": {"Nb": 0.43, "Ru": 0.06}, "three_lowest_branches_share_of_lambda_percent": 22, "most_strongly_coupled_share_of_the_zone_that_gives_half_of_lambda_percent": 45, "superconducting_temperature_K": 1.3, "superconducting_temperature_at_other_mu_star_K": {"0.10": 2.3, "0.16": 0.67}, "superconducting_temperature_anisotropic_K": 1.4, "superconducting_temperature_by_mcmillans_formula_K": 1.5, "superconducting_temperature_by_allen_and_dynes_formula_K": 1.6, "superconducting_gap_meV": 0.2, "gap_spread_percent": 36, "london_penetration_depth_nm": 37, "coherence_length_nm": 410, "sommerfeld_coefficient_with_phonon_enhancement_mJ_per_K2_per_mol_of_formula_units": 23, "states_of_both_spins_at_fermi_level_per_eV_per_atom": 0.81, "plasma_energy_eV": 6.6, "root_mean_square_fermi_speed_1e6_m_per_s": 0.59, "coupling_weighted_logarithmic_mean_phonon_energy_meV": 18, "coupling_weighted_root_mean_square_phonon_energy_meV": 21, "lambda_times_mean_square_phonon_energy_meV2": 210, "phonon_energy_below_which_half_of_lambda_lies_meV": 20, "highest_phonon_energy_meV": 30}, "structure": {"cell": {"a": 4.6, "c": 13.104}, "sites": [["Nb", "2a", 0, 0, 0], ["Nb", "4e", 0, 0, 0.2469], ["Nb", "8g", 0, 0.5, 0.1221], ["Ru", "2b", 0, 0, 0.5]], "relaxed_in": "r²SCAN", "starting_structure": "a calculated one from the Alexandria database"}, "ground_state": {"method": "r²SCAN", "program": "dft", "energy_above_hull_meV_per_atom": 0, "magnetic_order": "none"}, "notes_on_the_results": {"notes": ["The anisotropic transition temperature is from equations that let the gap vary over the Fermi surface, and follow the density of states away from the Fermi level. At a quarter of that temperature, the middle 90% of the states at the Fermi level have gaps of 0.17 to 0.25 meV, a spread of 36% of their mean.", "With an eighth of the points on the mesh for the Fermi surface, λ comes out within 1%, and the transition within 0.1 K. The full mesh's density of states is within 3% of the converged one. There were 2 runs, in which the phonons' mesh, the k-points and the Fermi surface's mesh stood for supercells of the following widths. At 12, 35 and 94 Å, the softest phonons depended much on their interpolation, and λ was 0.50. The run at 13, 39 and 104 Å gave this result. At q = (0.5, 0, 0.5) in the reciprocal axes of the cell that is given, where a distortion would double the primitive cell, the phonons are merely interpolated, so an instability there could be missed."]}, "run_times": {"this_property": ["r²SCAN single point, 2 runs (8 atoms): 5 s (75 k-points) and 19 s (800 k-points) on 4 vCPUs (Intel Xeon).", "r²SCAN relaxation (8 atoms, 256 k-points, 3 steps): 14 s on 4 vCPUs (Intel Xeon).", "r²SCAN DFPT electron–phonon coupling with its ground state, Boltzmann resistivity and Eliashberg equations, 2 runs (8 atoms): 18 min (243 k-points, 9-point q-mesh, 4,608-point fine k- and q-mesh) and 53 min (432 k-points, 16-point q-mesh, 8,192-point fine k- and q-mesh) on 60 vCPUs (Intel Xeon).", "Together these used 71 vCPU-hours."]}}